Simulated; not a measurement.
{"material": "amorphous SiO₂/largely crystalline HfO₂ with an oxide layer of 75% Al and 25% Nb", "family": "dipole layers between amorphous silica and largely crystalline hafnia", "design": {"dopant": "Nb", "codopant": "Al", "share": 75}, "added_cations_1e14_per_cm2": {"Al": 5.44, "Nb": 1.81}, "method": "Learned potentials made this structure. NEP89 quenched the two films, and PET-MAD relaxed them, and then, with every mass set to 25 u, melted the middle of the stack at 5000 K, held it at 3200 K for 4.5 ps, cooled it to 1400 K in 9 ps and then to 100 K, and relaxed it. r²SCAN at 500 eV (PAW, Γ point, dipole correction) then relaxed it for up to 12 steps, towards 0.12 eV/Å. Atoms tagged 0 stayed where the potentials put them, and those tagged 2 moved as one body. The undoped stacks' and crystalline oxides' values were calculated beforehand in the DFT code, with the same PAW files. A threshold shift is the vacuum step of a blank, which is the same stack with a layer of HfO₂, less this stack's.", "check_against_measurements": "This method missed its check: for six elements, differences between mean shifts were 0.32 V off, where 0.25 was allowed and predicting no change gives 0.44. That supports a large change's direction, and not its size. The other quantities are unchecked. Measured with Al alone, in other stacks: +40 mV for each 10¹⁴/cm² (Suarez-Segovia et al., IEEE Electron Device Letters), and +0.12 V for 0.56 nm of its oxide (Zheng et al., IEEE Transactions on Electron Devices, 2022). No measured shift was compared for Nb.", "limits": "There is no silicon channel, gate metal or fixed charge, and the layer was put at the interface by hand. The potentials have no explicit long-range electrostatics. PET-MAD's energies favour large dipoles more than r²SCAN's do, so it probably exaggerates differences between layers. The slab's free faces can set its gap. The melt's height is fixed by an assumed volume for each oxide, which the added thickness mostly repeats.", "note": "This is one small glass. Its step scatters from glass to glass by 0.6 to 1.2 V, depending on the layer, so only the mean of many is a prediction. A state's shares are as the DFT code divides it among the atoms, and another division would give other shares.", "zero_of_the_shifts": "The blank only adds HfO₂ to HfO₂, which should shift nothing, yet its vacuum step lies 0.26 ± 0.05 V from that of the stack with no layer, for an unknown cause. So the zero of these shifts is unsure by about that much, and those from the blank were mostly more negative than the measured ones.", "threshold_shift_of_all_cells_V": {"mean": 0.291, "standard_error": 0.074, "cells": 128, "mean_from_the_stack_with_no_layer": 0.556}, "r2SCAN": {"vacuum_step_hafnia_less_silica_eV": -2.183, "slab_gap_eV": 3.388, "highest_filled_state_shares": {"Si": 0.02, "O": 0.96, "Hf": 0.01, "Al": 0.01, "Nb": 0.0}, "lowest_empty_state_shares": {"Si": 0.01, "O": 0.34, "Hf": 0.05, "Al": 0.01, "Nb": 0.58}, "threshold_shift_V": 0.811, "largest_force_left_eV_per_angstrom": 0.11, "dopants": {"Al": {"effective_coordination_number": 4.45, "oxygen_bond_angstrom": 1.819, "share_of_its_oxygens_on_Si": 0.32, "share_of_its_oxygens_on_Hf": 0.64}, "Nb": {"effective_coordination_number": 4.71, "oxygen_bond_angstrom": 1.92, "share_of_its_oxygens_on_Si": 0.2, "share_of_its_oxygens_on_Hf": 0.7}}, "Si_O_Si_bridges": 42, "oxygens_on_one_Si": 12, "O_O_bonds": 0}, "structure_from_the_learned_potentials": {"cell_angstrom": [10.5, 10.5, 29.0], "elements": "Si Si Si O Si O Si O O O O Si Si Si Si O O Si O Si Si O O Si O Si O O Si O O Si O Si O Si Si O Si Si Si O O O O O O O O Si O O O O Si O O O O O O O O O O O O O O O O O O Hf Hf O O O O O O O O O Hf O O O O O O O O Hf O O O Hf O Hf O O Hf O Hf Hf Hf O O O Hf O O Hf Hf O O Hf O O Hf Hf O O O Hf Hf O O Hf Hf O Hf O O O O Hf Hf O O Hf O O O O Al O Al O O O O O O Nb Al Al Nb O O Al O O Al O", "tags": "1011110001110111010111011010011010000100011100000101010010010000010101112111121121112221222121112212112211222222221122221121211112112121121212211111111111111111111111", "positions_angstrom": [[5.561, 8.13, 10.885], [4.583, 10.281, 6.341], [6.408, 1.064, 14.456], [0.45, 2.984, 10.829], [9.75, 0.294, 13.061], [6.962, 8.933, 10.92], [7.96, 3.932, 8.727], [3.571, 0.845, 5.583], [2.392, 4.998, 7.845], [4.561, 3.78, 13.985], [5.732, 6.868, 9.888], [8.28, 8.381, 11.674], [2.43, 1.911, 6.1], [3.906, 0.07, 11.193], [4.544, 2.792, 10.758], [2.923, 0.693, 10.036], [4.439, 0.126, 7.944], [5.902, 3.723, 13.069], [9.932, 1.533, 7.6], [1.581, 3.732, 11.729], [9.433, 2.413, 10.907], [6.472, 10.143, 13.676], [4.771, 2.489, 9.122], [1.784, 6.844, 11.293], [8.458, 3.631, 10.31], [3.667, 1.329, 8.746], [2.886, 6.588, 10.09], [2.744, 3.464, 5.672], [8.448, 7.494, 6.898], [9.229, 0.177, 14.583], [3.408, 10.22, 12.641], [3.612, 7.319, 6.628], [2.255, 7.561, 12.634], [7.721, 10.218, 6.16], [0.664, 5.128, 5.98], [2.115, 6.365, 8.677], [6.062, 6.389, 8.367], [1.447, 3.278, 13.274], [2.249, 4.91, 6.221], [8.604, 1.15, 8.453], [9.87, 1.815, 5.996], [5.582, 3.791, 11.469], [0.731, 7.944, 10.608], [8.868, 7.23, 10.658], [9.361, 3.34, 5.658], [0.924, 1.578, 5.531], [7.606, 2.42, 8.268], [9.434, 7.773, 8.176], [8.337, 8.736, 5.858], [10.094, 7.304, 9.589], [4.711, 6.505, 7.507], [4.917, 1.335, 11.411], [7.852, 10.403, 7.772], [9.304, 1.753, 12.407], [9.651, 4.77, 6.402], [9.295, 4.494, 7.975], [0.54, 6.102, 9.046], [6.132, 10.405, 5.815], [3.072, 6.178, 5.572], [7.795, 7.69, 13.052], [4.128, 8.732, 6.042], [7.008, 7.414, 7.592], [8.808, 6.131, 6.068], [6.715, 4.896, 8.356], [2.352, 7.602, 7.638], [9.207, 9.613, 12.074], [8.712, 0.802, 5.416], [4.462, 9.218, 10.468], [2.51, 1.845, 7.727], [9.107, 1.094, 9.974], [7.398, 1.269, 15.775], [3.042, 3.354, 11.09], [8.687, 1.709, 23.51], [3.676, 7.08, 19.302], [9.223, 10.433, 19.164], [0.274, 2.096, 15.9], [8.948, 7.532, 16.848], [8.656, 3.46, 21.556], [9.155, 5.747, 14.662], [1.977, 8.279, 19.308], [1.002, 8.695, 23.584], [4.748, 8.684, 19.942], [5.94, 9.34, 16.109], [1.268, 8.352, 15.405], [4.811, 5.198, 22.04], [8.69, 8.702, 23.52], [8.654, 10.449, 21.564], [9.07, 4.593, 17.394], [5.931, 3.451, 21.744], [3.441, 1.702, 23.522], [8.66, 6.96, 21.554], [4.376, 1.708, 19.995], [0.686, 6.954, 21.754], [2.66, 2.846, 19.699], [9.954, 8.671, 19.836], [2.165, 1.018, 18.785], [3.442, 8.693, 23.51], [7.4, 6.951, 23.136], [2.423, 0.25, 16.278], [10.067, 5.206, 22.041], [1.153, 3.241, 18.247], [3.857, 6.053, 17.485], [7.395, 3.455, 23.136], [3.408, 6.931, 21.562], [5.527, 4.82, 18.21], [1.519, 9.058, 17.133], [10.067, 8.701, 22.053], [3.401, 10.454, 21.565], [3.402, 3.442, 21.556], [3.44, 5.189, 23.516], [10.067, 1.703, 22.048], [1.0, 1.704, 23.578], [0.997, 5.203, 23.574], [7.398, 10.453, 23.144], [3.805, 10.37, 19.316], [8.65, 1.712, 17.806], [0.679, 3.453, 21.758], [2.152, 10.449, 23.153], [6.251, 8.699, 23.568], [0.68, 10.45, 21.77], [9.031, 3.438, 19.176], [2.182, 4.896, 17.455], [6.246, 5.202, 23.565], [3.967, 8.926, 14.804], [8.687, 5.21, 23.507], [7.098, 8.155, 17.194], [6.562, 1.792, 17.549], [7.545, 9.785, 18.383], [5.6, 3.342, 16.642], [2.15, 6.945, 23.147], [2.11, 9.172, 13.71], [3.693, 3.672, 18.329], [4.81, 1.703, 22.046], [6.427, 6.567, 18.077], [6.248, 1.708, 23.569], [9.921, 5.161, 19.888], [4.803, 5.417, 19.945], [4.818, 8.697, 22.043], [0.46, 6.898, 19.529], [5.926, 10.452, 21.759], [0.961, 4.879, 15.77], [2.151, 3.449, 23.145], [5.932, 6.947, 21.745], [2.098, 5.589, 19.462], [3.555, 8.988, 17.614], [6.596, 7.115, 15.196], [4.353, 2.87, 15.417], [2.673, 2.992, 16.007], [4.269, 10.118, 16.292], [0.822, 6.675, 17.53], [1.286, 5.343, 11.687], [5.217, 7.722, 12.467], [6.906, 4.896, 13.36], [9.877, 1.741, 19.955], [10.36, 10.342, 17.407], [9.798, 5.901, 16.35], [7.645, 6.252, 13.982], [1.639, 1.712, 17.089], [5.695, 8.482, 14.146], [4.961, 0.6, 17.783], [0.834, 0.036, 13.132], [1.183, 3.307, 14.934], [6.984, 3.4, 18.878], [4.894, 1.16, 15.188], [9.352, 1.001, 16.124], [6.623, 2.299, 13.48]]}, "structure_after_r2SCAN": {"cell_angstrom": [10.5, 10.5, 29.0], "elements": "Si Si Si O Si O Si O O O O Si Si Si Si O O Si O Si Si O O Si O Si O O Si O O Si O Si O Si Si O Si Si Si O O O O O O O O Si O O O O Si O O O O O O O O O O O O O O O O O O Hf Hf O O O O O O O O O Hf O O O O O O O O Hf O O O Hf O Hf O O Hf O Hf Hf Hf O O O Hf O O Hf Hf O O Hf O O Hf Hf O O O Hf Hf O O Hf Hf O Hf O O O O Hf Hf O O Hf O O O O Al O Al O O O O O O Nb Al Al Nb O O Al O O Al O", "tags": "1011110001110111010111011010011010000100011100000101010010010000010101112111121121112221222121112212112211222222221122221121211112112121121212211111111111111111111111", "positions_angstrom": [[5.659, 8.213, 10.843], [4.583, 10.281, 6.341], [6.551, 1.23, 14.307], [0.455, 3.054, 10.791], [9.886, 0.321, 13.018], [7.078, 8.993, 10.852], [7.96, 3.932, 8.727], [3.571, 0.845, 5.583], [2.392, 4.998, 7.845], [4.658, 3.93, 13.89], [5.767, 6.921, 9.881], [8.38, 8.454, 11.636], [2.43, 1.911, 6.1], [3.999, 0.154, 11.192], [4.547, 2.888, 10.716], [2.953, 0.718, 10.064], [4.439, 0.126, 7.944], [5.97, 3.887, 12.935], [9.932, 1.533, 7.6], [1.597, 3.807, 11.667], [9.457, 2.44, 10.89], [6.613, 10.294, 13.563], [4.771, 2.489, 9.122], [1.819, 6.899, 11.261], [8.453, 3.639, 10.312], [3.667, 1.329, 8.746], [2.914, 6.592, 10.072], [2.744, 3.464, 5.672], [8.448, 7.494, 6.898], [9.403, 0.163, 14.554], [3.567, 10.269, 12.648], [3.612, 7.319, 6.628], [2.318, 7.641, 12.58], [7.721, 10.218, 6.16], [0.664, 5.128, 5.98], [2.115, 6.365, 8.677], [6.062, 6.389, 8.367], [1.532, 3.316, 13.2], [2.249, 4.91, 6.221], [8.604, 1.15, 8.453], [9.87, 1.815, 5.996], [5.59, 3.931, 11.354], [0.788, 7.996, 10.535], [8.944, 7.24, 10.69], [9.361, 3.34, 5.658], [0.924, 1.578, 5.531], [7.606, 2.42, 8.268], [9.434, 7.773, 8.176], [8.337, 8.736, 5.858], [10.126, 7.318, 9.572], [4.711, 6.505, 7.507], [4.932, 1.469, 11.439], [7.852, 10.403, 7.772], [9.388, 1.774, 12.397], [9.651, 4.77, 6.402], [9.295, 4.494, 7.975], [0.545, 6.093, 9.053], [6.132, 10.405, 5.815], [3.072, 6.178, 5.572], [7.873, 7.841, 13.046], [4.128, 8.732, 6.042], [7.008, 7.414, 7.592], [8.808, 6.131, 6.068], [6.715, 4.896, 8.356], [2.352, 7.602, 7.638], [9.351, 9.653, 12.015], [8.712, 0.802, 5.416], [4.59, 9.333, 10.441], [2.51, 1.845, 7.727], [9.123, 1.116, 9.973], [7.584, 1.467, 15.593], [3.048, 3.459, 11.005], [8.868, 1.808, 23.4], [3.883, 7.178, 19.175], [9.403, 10.523, 19.066], [0.434, 2.178, 15.818], [9.084, 7.595, 16.798], [8.837, 3.559, 21.446], [9.265, 5.842, 14.549], [2.164, 8.354, 19.173], [1.183, 8.794, 23.473], [4.923, 8.791, 19.845], [6.152, 9.504, 16.005], [1.425, 8.416, 15.369], [4.992, 5.296, 21.93], [8.871, 8.8, 23.409], [8.835, 10.547, 21.454], [9.233, 4.681, 17.264], [6.112, 3.55, 21.633], [3.622, 1.801, 23.412], [8.84, 7.058, 21.444], [4.558, 1.822, 19.896], [0.867, 7.053, 21.644], [2.847, 2.968, 19.584], [10.152, 8.773, 19.736], [2.362, 1.127, 18.67], [3.623, 8.791, 23.4], [7.581, 7.049, 23.026], [2.606, 0.348, 16.182], [10.248, 5.304, 21.931], [1.312, 3.338, 18.156], [4.004, 6.146, 17.359], [7.576, 3.554, 23.026], [3.588, 7.03, 21.452], [5.697, 4.919, 18.101], [1.717, 9.173, 17.065], [10.248, 8.799, 21.943], [3.582, 10.553, 21.455], [3.583, 3.541, 21.446], [3.621, 5.287, 23.406], [10.248, 1.802, 21.938], [1.181, 1.802, 23.468], [1.178, 5.302, 23.464], [7.579, 10.551, 23.034], [4.006, 10.488, 19.207], [8.825, 1.794, 17.677], [0.86, 3.552, 21.647], [2.332, 10.548, 23.043], [6.432, 8.797, 23.458], [0.861, 10.549, 21.66], [9.232, 3.537, 19.041], [2.336, 5.006, 17.346], [6.427, 5.3, 23.455], [4.137, 9.022, 14.764], [8.868, 5.308, 23.397], [7.249, 8.267, 17.105], [6.747, 1.918, 17.38], [7.722, 9.898, 18.284], [5.762, 3.481, 16.511], [2.331, 7.044, 23.037], [2.252, 9.234, 13.674], [3.87, 3.784, 18.213], [4.991, 1.801, 21.936], [6.481, 6.745, 18.026], [6.429, 1.807, 23.459], [10.102, 5.247, 19.784], [4.976, 5.492, 19.84], [4.999, 8.795, 21.933], [0.635, 6.986, 19.412], [6.107, 10.551, 21.649], [1.11, 4.974, 15.653], [2.332, 3.548, 23.035], [6.113, 7.046, 21.635], [2.278, 5.68, 19.353], [3.768, 9.112, 17.523], [6.722, 7.218, 15.149], [4.496, 3.003, 15.315], [2.82, 3.089, 15.923], [4.458, 10.241, 16.193], [0.967, 6.74, 17.43], [1.287, 5.417, 11.685], [5.325, 7.832, 12.433], [6.968, 5.074, 13.201], [10.046, 1.836, 19.844], [10.561, 10.438, 17.332], [9.954, 5.997, 16.22], [7.746, 6.36, 13.914], [1.801, 1.799, 16.994], [5.866, 8.617, 14.077], [5.145, 0.742, 17.674], [0.975, 0.089, 13.078], [1.327, 3.391, 14.856], [7.17, 3.501, 18.734], [5.062, 1.303, 15.091], [9.521, 1.088, 16.029], [6.723, 2.474, 13.334]]}, "run_times": ["melt and quench of 2 cells with the learned potential PET-MAD, 64 runs (166 atoms): 2,433 to 7,485 s each on 4 vCPUs (AMD EPYC, Intel Xeon).", "r²SCAN relaxation, 128 runs (166 atoms): 93 to 1,123 s each on 16 vCPUs (AMD EPYC, Intel Xeon).", "HSE06 single point, 4 runs (166 atoms): 483 to 681 s each on 16 vCPUs (AMD EPYC)."]}